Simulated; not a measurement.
{"material": "amorphous Sb₅₈Ge₅S₂₈Se₉", "family": "selector and phase-change alloys", "design": {"base": "Sb", "second": "Ge", "second_percent": 5, "third": "S", "third_percent": 28, "fourth": "Se", "fourth_percent": 9}, "nominal_atomic_percent": {"Ge": 5.0, "S": 28.0, "Sb": 58.0, "Se": 9.0}, "method": "One cell of this glass, which learned potentials quenched from the melt and DFT then relaxed. One cell's values scatter about the glass's. The melts were cooled under a load, which was chosen to bring six trial glasses near their measured densities. So fast a quench leaves more disorder than a real glass has, and the composition may really crystallise or unmix. VASP then calculated the cells in r²SCAN+rVV10 at one k-point, without spin. A cell counts as relaxed if no force is over 0.15 eV/Å. A learned potential proposes how the ions follow a strain or a field, and directions in which it slides are pinned. That can leave one cell's modulus a fifth too high. The moduli are Voigt's averages, an upper bound. Neighbours are counted within 0.4 Å of the sum of their covalent radii but not across four-membered rings, and their means are over the atoms. The mean bond length averages each kind of bond's median. The formation energy is from the elements' crystals and molecules, whose runs had their own cutoff and k-meshes, with no correction. The electrons' responses are plain r²SCAN's. The spectrum is of independent electrons on a finer mesh, with the empty bands raised by HSE06's shift. Tauc's line is fitted where α is 100,000 to 400,000 per cm. The index is at 1550 nm, from that spectrum alone. The index leaves out the defects' absorption, below the Tauc gap or under 0.25 eV in r²SCAN. A nearly gapless cell's index can be a fifth from the others'.", "check_against_measurements": {"summary": "Against measurements on chalcogenide films and glasses, this method's mean error, and its root-mean-square error in a change, were: density 3% low and 4% (32 cases, and 1 with no value); Young's modulus 14% low and 20% (32 cases); index 7% high and 11% (18 cases); dielectric constant κ 4% high and 24% (8 cases, and 2 with no value); Tauc gap 22% low and 29% (27 cases). Over amorphous materials of all sorts, they were 1% high and 2% for 50 bond lengths, and 1% high and 13% for 53 coordination numbers. Between like materials the Tauc gap did no better than predicting no change. There were too few cases to judge dielectric constant κ. No formation energy or thermal conductivity was compared.", "properties": {"density": {"bar": "met", "least_change_taken_as_resolved": "10%"}, "Young's modulus": {"bar": "missed, with an error in a change of 20%, against a bar of 13% and 44% for predicting no change", "least_change_taken_as_resolved": "22%"}, "refractive index": {"bar": "missed, with an error in a change of 11%, against a bar of 3.5% and 22% for predicting no change", "least_change_taken_as_resolved": "13%"}, "mean bond length": {"bar": "missed, with an error in a change of 2.7% among films, against a bar of 2% and 22% for predicting no change", "least_change_taken_as_resolved": "4%"}, "mean coordination number": {"bar": "missed, with an error in a change of 13% (15% among films), against a bar of 10% and 69% for predicting no change", "least_change_taken_as_resolved": "17%"}}, "failed": {"Tauc gap, between like materials": "an error in a change of 29%, against a bar of 9% and 24% for predicting no change"}}, "atoms_in_the_cell": {"Ge": 5, "S": 28, "Sb": 58, "Se": 9}, "density_g_per_cm3": 5.204, "youngs_modulus_gpa": 26.208, "mean_coordination": 2.82, "mean_bond_length_angstrom": 2.69, "formation_energy_ev_per_atom": -0.046, "refractive_index": 4.969, "tauc_gap_ev": 0.281, "bulk_modulus_gpa": 18.07, "shear_modulus_gpa": 10.414, "hse06_gap_between_levels_at_gamma_ev": 0.446, "failures": ["It gave no response to a field. Its gap in r²SCAN is under 0.25 eV, which is too narrow for a finite field."], "structure_from_the_learned_potential": {"cubic_cell_side_angstrom": 14.172, "positions_angstrom": {"Ge": [[0.516, 8.227, 11.88], [11.185, 13.75, 10.567], [8.593, 10.728, 11.806], [0.748, 7.406, 5.279], [7.479, 7.536, 12.631]], "S": [[1.633, 2.736, 9.516], [0.643, 8.163, 7.401], [9.837, 3.934, 13.318], [12.307, 2.491, 1.061], [0.689, 3.608, 3.545], [6.62, 4.892, 11.697], [1.83, 6.915, 10.686], [12.782, 3.217, 7.524], [12.617, 4.775, 10.677], [9.458, 10.39, 3.182], [2.447, 6.031, 5.417], [11.676, 2.291, 4.42], [9.355, 6.944, 11.293], [10.89, 0.078, 12.793], [3.671, 12.045, 3.89], [4.132, 2.693, 13.096], [10.761, 7.065, 2.234], [9.018, 9.303, 13.592], [8.548, 13.118, 0.897], [10.383, 1.653, 9.879], [12.028, 13.127, 2.508], [12.597, 9.349, 0.427], [12.911, 6.394, 5.002], [7.985, 6.213, 0.381], [5.634, 5.593, 3.034], [10.164, 5.691, 8.24], [13.461, 13.676, 10.005], [11.443, 14.051, 7.248]], "Sb": [[11.131, 7.624, 13.401], [13.875, 1.329, 3.763], [7.318, 0.679, 11.739], [6.959, 2.76, 4.062], [10.44, 11.57, 1.269], [9.064, 4.498, 11.037], [13.691, 11.362, 9.128], [12.372, 5.197, 2.719], [0.057, 12.026, 1.891], [0.684, 11.351, 5.124], [2.608, 10.556, 0.285], [3.902, 13.154, 0.06], [2.637, 13.712, 11.654], [12.466, 10.579, 6.553], [7.668, 1.952, 0.197], [4.83, 9.044, 13.368], [13.026, 11.464, 13.34], [4.668, 1.547, 10.976], [2.345, 10.745, 7.653], [6.372, 12.2, 12.46], [5.492, 13.86, 6.453], [1.608, 0.246, 1.516], [10.33, 1.627, 2.453], [12.607, 5.578, 8.351], [5.465, 1.079, 1.826], [13.31, 2.519, 9.872], [11.247, 8.74, 4.024], [1.568, 3.049, 7.064], [11.085, 11.035, 10.685], [3.542, 6.442, 13.559], [1.262, 10.785, 11.904], [4.741, 3.972, 9.216], [6.881, 4.958, 6.197], [7.085, 13.087, 2.871], [9.878, 9.544, 8.477], [9.64, 1.491, 7.479], [3.372, 6.365, 2.289], [10.683, 12.554, 5.455], [7.641, 13.762, 8.481], [9.733, 5.432, 5.815], [3.321, 13.389, 8.234], [8.477, 11.487, 6.96], [1.749, 3.703, 13.337], [7.264, 7.408, 2.472], [4.106, 9.136, 5.995], [11.749, 2.414, 12.866], [5.887, 11.266, 5.287], [6.083, 4.4, 14.06], [0.974, 7.65, 0.282], [2.623, 3.496, 1.975], [2.194, 6.32, 8.046], [4.849, 7.567, 8.282], [3.667, 9.375, 10.227], [1.111, 0.221, 6.34], [5.607, 11.468, 9.76], [0.595, 1.021, 13.056], [3.244, 0.229, 4.3], [7.42, 9.151, 9.976]], "Se": [[9.234, 7.988, 5.513], [0.947, 9.119, 3.697], [5.687, 9.299, 1.763], [8.408, 0.552, 4.586], [4.203, 2.789, 6.974], [13.556, 5.568, 0.283], [8.915, 3.902, 2.806], [12.418, 8.119, 11.098], [7.237, 3.772, 8.491]]}}, "structure_relaxed_by_dft": {"cubic_cell_side_angstrom": 14.231, "positions_angstrom": {"Ge": [[0.515, 8.275, 11.864], [11.101, 13.76, 10.547], [8.674, 10.818, 11.948], [0.857, 7.435, 5.292], [7.486, 7.581, 12.671]], "S": [[1.631, 2.723, 9.51], [0.649, 8.184, 7.416], [9.86, 4.011, 13.405], [12.258, 2.545, 1.025], [0.715, 3.676, 3.498], [6.59, 4.956, 11.775], [1.486, 6.716, 10.65], [12.839, 3.186, 7.577], [12.645, 4.754, 10.713], [9.481, 10.405, 3.164], [2.588, 6.105, 5.474], [11.725, 2.174, 4.343], [9.393, 6.938, 11.361], [10.916, 0.103, 12.806], [3.787, 12.19, 3.856], [4.142, 2.698, 13.06], [10.808, 7.017, 2.209], [9.019, 9.262, 13.72], [8.658, 13.22, 0.886], [10.388, 1.656, 9.882], [12.057, 13.136, 2.409], [12.577, 9.45, 0.525], [13.097, 6.391, 4.929], [7.887, 6.238, 0.399], [5.684, 5.641, 3.136], [10.24, 5.666, 8.268], [13.424, 13.715, 9.989], [11.464, 14.076, 7.212]], "Sb": [[11.112, 7.673, 13.586], [13.998, 1.325, 3.791], [7.266, 0.635, 11.784], [6.894, 2.871, 4.064], [10.498, 11.557, 1.202], [9.033, 4.518, 11.153], [13.596, 11.44, 9.106], [12.516, 5.116, 2.729], [0.005, 11.947, 1.889], [0.805, 11.416, 5.185], [2.64, 10.625, 0.272], [3.834, 13.249, 14.125], [2.295, 13.923, 11.715], [12.542, 10.649, 6.447], [7.645, 1.93, 0.16], [4.933, 9.088, 13.562], [13.138, 11.533, 13.392], [4.572, 1.483, 10.914], [2.425, 10.788, 7.638], [6.311, 12.272, 12.582], [5.629, 13.974, 6.434], [1.506, 0.135, 1.609], [10.269, 1.648, 2.401], [12.691, 5.563, 8.382], [5.437, 0.993, 1.703], [13.37, 2.517, 9.914], [11.262, 8.756, 3.927], [1.569, 3.106, 7.071], [11.261, 10.874, 10.752], [3.57, 6.55, 13.722], [1.353, 10.835, 11.899], [4.797, 3.99, 9.274], [6.952, 5.011, 6.235], [7.092, 13.113, 2.774], [9.916, 9.499, 8.566], [9.688, 1.501, 7.492], [3.453, 6.487, 2.38], [10.662, 12.627, 5.397], [7.692, 13.841, 8.478], [9.819, 5.435, 5.843], [3.482, 13.43, 8.256], [8.552, 11.52, 7.065], [1.82, 3.782, 13.422], [7.322, 7.457, 2.529], [4.29, 9.239, 6.086], [11.735, 2.438, 12.87], [6.063, 11.338, 5.299], [6.043, 4.376, 14.13], [0.929, 7.71, 0.237], [2.719, 3.63, 2.019], [2.281, 6.397, 8.134], [4.924, 7.664, 8.419], [3.87, 9.365, 10.554], [1.324, 0.176, 6.46], [5.661, 11.483, 9.866], [0.452, 1.173, 13.311], [3.302, 0.294, 4.286], [7.473, 9.16, 10.085]], "Se": [[9.29, 7.984, 5.509], [1.088, 9.168, 3.734], [5.64, 9.328, 2.017], [8.372, 0.614, 4.452], [4.206, 2.926, 6.981], [13.691, 5.527, 0.305], [8.904, 3.961, 2.842], [12.385, 8.226, 11.226], [7.282, 3.729, 8.477]]}}, "run_times": ["melt and quench on a learned NEP in LAMMPS, and an anneal on PET-MAD-S 1.6, 6 runs (100 atoms): 1,325 to 1,787 s each on 4 vCPUs (AMD EPYC).", "r²SCAN+rVV10 relaxation in VASP, 6 runs (100 atoms): 591 to 1,916 s each on 16 vCPUs (AMD EPYC).", "r²SCAN response to a field in VASP, 3 runs (100 atoms): 2,222 to 6,521 s each on 16 vCPUs (AMD EPYC, Intel Xeon).", "r²SCAN+rVV10 force constants in VASP, 3 runs (100 atoms): 719 to 1,107 s each on 16 vCPUs (AMD EPYC).", "r²SCAN+rVV10 elastic constants in VASP, 6 runs (100 atoms): 868 to 1,950 s each on 16 vCPUs (AMD EPYC, Intel Xeon).", "HSE06 levels in VASP, 4 runs (100 atoms): 144 to 247 s each on 16 vCPUs (AMD EPYC, Intel Xeon).", "r²SCAN optical spectrum in VASP, 4 runs (100 atoms): 488 to 931 s each on 16 vCPUs (AMD EPYC, Intel Xeon).", "r²SCAN response to a field in VASP, with no result: 120 s on 16 vCPUs (AMD EPYC)."]}